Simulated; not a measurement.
{"formula": "Sr4Al6WO16", "space_group": "I-43m", "property": "orbital make-up of the electronic states", "method": {"name": "r²SCAN, with Löwdin's projections of the states", "program": "our DFT code", "known_error": "In our tests on 61 crystals, our DFT code and VASP agreed within 0.05 eV on a centre and 1 point on a share nine times in ten, but another choice of orbitals often changes a share by 10 to 60% of itself, and typically moves a centre by 0.1 eV, or by 0.3 for an early metal's d and 0.7 for a metal's p."}, "notes": ["Our DFT code projects the states on free atoms' orbitals, made orthogonal by Löwdin's method, and our own script averages over energy, so counts and shares are approximate.", "A shell's centre is the mean energy of the middle 80% of its filled states, over all its element's atoms, and its marks are the means around their 10% and 90% points. Its count includes its share of the bonds, so a formally empty shell has one too.", "What a shell has below the lowest energy that is counted, as in the 2s bands of N, O and F, is left out, so its count can be short.", "Energies are from the valence-band top, and states are counted down to −12 eV. A shell may have gaps between its marks, so its centre is a mean and needn't be a level. Weight in a distant band can pull a mark far out, and the centre too.", "The shares of the highest filled and the lowest empty state are means over any states that are degenerate with them. Those within 0.3 eV can differ, since a flatter band nearby can outweigh that state.", "The empty d shell of Sr is projected on for the shares, and not for the counts.", "The d shell of Sr is wide enough to take in part of the neighbours' states, so its weight in the filled states can be too high.", "These states are calculated without spin–orbit coupling, which would split W 5d.", "The remaining notes are on the crystal's structure and ground state.", "In a wide-gap oxide of Ti, V, Nb, Ta, Mo or W, the gap in r²SCAN is typically 0 to 15% below the measured edge of absorption, by our tests."], "caution": "Some of these results are doubtful; see the notes after them.", "values": {"filled_shells": {"Al 3p": {"electrons_per_atom": 0.7, "centre_eV": -2.86, "lower_mark_eV": -4.1, "upper_mark_eV": -1.4}, "W 5d": {"electrons_per_atom": 3.2, "centre_eV": -4.21, "lower_mark_eV": -4.4, "upper_mark_eV": -4.0}, "O 2p": {"electrons_per_atom": 5.2, "centre_eV": -2.09, "lower_mark_eV": -4.4, "upper_mark_eV": -0.7}}, "shares_within_0.3_eV_of_the_valence_band_top_percent": {"O 2p": 97, "Sr 4d": 1, "the rest": 1}, "shares_within_0.3_eV_of_the_conduction_band_bottom_percent": {"Sr 4d": 10, "O 2p": 2, "Al 3p": 2, "the rest": 87}, "shares_of_the_highest_filled_state_percent": {"O 2p": 99, "the rest": 1}, "shares_of_the_lowest_empty_state_percent": {"Sr 4d": 8, "the rest": 92}}, "structure": {"cell": {"a": 9.532}, "sites": [["Sr", "8c", 0.2467, 0.2467, 0.2467], ["Al", "12d", 0.25, 0.5, 0], ["W", "2a", 0, 0, 0], ["O", "8c", 0.3927, 0.3927, 0.3927], ["O", "24g", 0.1582, 0.1582, 0.4953]], "relaxed_in": "r²SCAN", "starting_structure": "a calculated one from the Materials Project"}, "ground_state": {"method": "r²SCAN", "program": "our DFT code", "energy_above_hull_meV_per_atom": 21, "magnetic_order": "none"}, "notes_on_the_results": {"notes": ["The rest of the states lies in shells that aren't named, such as most elements' outer s, or in no orbital, as between the atoms. At the conduction-band bottom it is so large that the named shells are a poor description. Most metals' empty p shells aren't projected on, so their neighbours' counts and shares take in part of that weight."]}, "run_times": {"this_property": ["Our DFT code, r²SCAN single point with density of states, 2 runs (27 atoms, 4×4×4 k-mesh, 9×9×9 k-mesh for the density of states): 27 to 52 s each on 16 vCPUs (AMD EPYC).", "Of these, the runs added for the analysis of the shells used 14 vCPU-minutes.", "Of these, the runs added for the analysis of the band edges used 7.2 vCPU-minutes."]}}